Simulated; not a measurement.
{"formula": "BiCu3S3", "space_group": "P2_12_12_1", "property": "the optical frequencies, with the atoms that move in each", "method": {"name": "lattice dynamics at Γ, starting from the crystal as relaxed in r²SCANh", "program": "our DFT code", "run_in": "r²SCANh", "as_run": ["Our DFT code calculated the vibrations at Γ by perturbation theory in r²SCANh, for the relaxed crystal. The force constants come from a coarser k-mesh than usual, and are corrected by the change that r²SCAN shows between the two."], "in_general": "The harmonic frequencies at the zone centre of the primitive cell are calculated in the ground state's own method and magnetic order, for a metal or an insulator. They leave out the longitudinal shift, anharmonicity and the rest of the zone, so they can't show that a crystal is stable. Against 15 or more crystals' measurements, r²SCAN's and HSE06's highest frequency was typically 2 or 3% off, more if soft. Our DFT code gives the force constants, or VASP the forces on displaced atoms, from which our own scripts take them. The scripts impose the crystal's symmetry and the acoustic sum rule, and find the modes."}, "notes": ["Our DFT code calculated the vibrations at Γ by perturbation theory in r²SCANh, for the relaxed crystal. The force constants come from a coarser k-mesh than usual, and are corrected by the change that r²SCAN shows between the two."], "structure": {"cell": {"a": 6.681, "b": 7.785, "c": 10.42}, "sites": [["Bi", "4a", 0.1223, 0.2007, 0.2617], ["Cu", "4a", 0.0239, 0.5616, 0.5412], ["Cu", "4a", 0.0672, 0.178, 0.5966], ["Cu", "4a", 0.1337, 0.3618, 0.912], ["S", "4a", 0.0907, 0.8119, 0.4282], ["S", "4a", 0.0996, 0.8286, 0.0598], ["S", "4a", 0.1168, 0.5536, 0.7498]], "relaxed_in": "r²SCANh", "starting_structure": "a measured one from the Crystallography Open Database"}, "values": {"lowest_optical_vibration_at_Γ_in_cm⁻¹": 28, "highest_vibration_at_Γ_without_the_longitudinal_shift_in_cm⁻¹": 345}, "notes_on_the_results": {"notes": ["Optical vibrations at Γ in cm⁻¹, each with the element that has the largest share of its kinetic energy: 28 (53% Bi), 33 (70% Cu), 36 (77% Cu), 41 (74% Cu), 42 (88% Cu), 47 (70% Bi), 50 (74% Bi), 51 (63% Bi), 52 (46% Bi), 52 (66% Bi), 53 (58% Cu), 58 (73% Cu), 60 (65% Cu), 60 (55% Cu), 61 (78% Cu), 62 (61% Cu), 63 (60% Cu), 63 (77% Cu), 65 (73% Cu), 69 (64% Bi), 70 (74% Cu), 72 (47% Cu), 74 (47% Bi), 74 (79% Cu), 75 (55% Cu), 79 (72% Cu), 85 (67% Cu), 86 (69% Cu), 88 (67% Cu), 91 (80% Cu), 96 (84% Cu), 102 (95% Cu), 102 (85% Cu), 104 (86% Cu), 107 (84% Cu), 118 (80% Cu), 125 (64% Cu), 126 (67% Cu), 127 (91% Cu), 132 (86% Cu), 142 (88% Cu), 142 (81% Cu), 151 (83% Cu), 155 (85% Cu), 155 (83% Cu), 222 (75% S), 227 (73% S), 229 (77% S), 235 (71% S), 237 (78% S), 238 (72% S), 239 (71% S), 240 (70% S), 245 (78% S), 246 (82% S), 253 (82% S), 255 (80% S), 266 (83% S), 268 (84% S), 270 (82% S), 277 (88% S), 282 (86% S), 284 (88% S), 287 (90% S), 290 (89% S), 296 (84% S), 298 (86% S), 304 (87% S), 307 (92% S), 307 (88% S), 309 (86% S), 311 (90% S), 313 (88% S), 313 (93% S), 320 (94% S), 332 (92% S), 341 (92% S), 342 (84% S), 343 (88% S), 344 (86% S), 345 (87% S). In a polar crystal these are the transverse frequencies.", "Each element's frequency in cm⁻¹, if one of its atoms moved in every primitive cell, all in step, with the other atoms held, as a root mean square over sites and directions: Bi 103, Cu 133 and S 266. The root mean square of all the frequencies at Γ, with the three acoustic ones as zero, is 199 cm⁻¹."]}, "run_times": {"this_calculation": ["Our DFT code, r²SCANh DFPT Γ-point phonons with their ground state (28 atoms, 8 k-points): 66 min on 32 vCPUs (Intel Xeon).", "Our DFT code, r²SCAN DFPT Γ-point phonons with their ground state, 2 runs (28 atoms): 48 s (8 k-points) and 4.6 min (54 k-points) on 16 vCPUs (AMD EPYC).", "Together these used 37 vCPU-hours."]}}